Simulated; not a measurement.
{"formula": "Gd3Os", "space_group": "Pnma", "property": "altermagnetism and spin splitting", "method": {"name": "r²SCAN", "program": "dft", "known_error": "Its classing of a given order agreed with a second analysis for all 137 antiferromagnets in our tests, so it is as sure as the calculated order and structure."}, "notes": ["These values belong to the calculated collinear order, which may well not be the real one, and another order would have others.", "The values leave out spin–orbit coupling.", "The remaining notes are on the crystal's structure and ground state.", "r²SCAN can choose the wrong magnetic order in a metal."], "caution": "The crystal's structure or ground state is in some doubt; see the notes after the results.", "values": {"is_altermagnet": false, "largest_spin_moment_within_a_sphere_μB": 7.16, "best_other_order_less_best_altermagnet_meV_per_magnetic_atom": -11}, "structure": {"cell": {"a": 7.406, "b": 9.199, "c": 6.417}, "sites": [["Gd", "4c", 0.0447, 0.25, 0.1308], ["Gd", "8d", 0.1744, 0.0638, 0.6693], ["Os", "4c", 0.3871, 0.25, 0.9619]], "relaxed_in": "r²SCAN", "starting_structure": "a calculated one from the Open Quantum Materials Database"}, "ground_state": {"method": "r²SCAN", "program": "dft", "energy_above_hull_meV_per_atom": 0, "magnetic_order": "antiferromagnetic", "kind_of_order_is_decided_in_this_method": false}, "notes_on_the_results": {"notes": ["In the calculated order, spins are opposed in all of the Gd2–Gd2 pairs at 3.43 Å and in half of the Gd1–Gd2 pairs at 3.56 Å. An element's sites are numbered as they come in the structure. The real crystal's pattern can be another.", "It isn't an altermagnet, since an inversion takes one spin's atoms to the other's, which makes the two spins' bands the same at every k-point. Of the orders that were searched, the best altermagnet lies 11 meV per Gd higher. That compares the best order of each sort on the structure and k-points of the search's rougher runs, and so leaves out what each gains by relaxing.", "The remaining notes are on the crystal's structure and ground state.", "The magnetic order is undecided, since the lowest states are too close to rank with confidence.", "A non-collinear magnetic order, of which none was calculated, is likely to be lower.", "In its magnetic order, a distortion strains the crystal by up to 0.4% and shifts atoms by up to 0.02 Å, which is averaged out in the structure that is given."]}}